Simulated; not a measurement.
{"formula": "K2Hg3Ge2S8", "space_group": "C2", "property": "spontaneous polarisation and its reversal", "method": {"name": "r²SCAN+rVV10, by the Berry phase along a path from a relaxed non-polar structure, at 0 K", "program": "The DFT code, with our own scripts for that structure, the path, the branch and the barrier", "known_error": "In our tests on 22 ferroelectric phases, the polarisation at 0 K was typically 28% from the one measured at finite temperature and usually too high, by half or more in all five with barriers under 5 meV per atom. At worst it was 6.6 times the measured one in SrBi₂Ta₂O₉ and 3.5 times in Sn₂P₂S₆, or 1.9 and 2.3 times other published values, which we took up only after seeing those misses. No measurement tests the barrier or the field."}, "notes": ["The polarisation is the change from the reference, a non-polar structure halfway to the reversed crystal, on the one branch that the Berry phase follows over 7 points of a path from there to the crystal, which are interpolated and not relaxed. It is the charge that this route carries, and one that moves other atoms, or turns whole molecules, can give another size or the opposite sign.", "The reference was relaxed with its symmetry held, and is given with its own axes, origin and order of sites.", "The ideal field comes from the path's steepest slope of the energy against the polarisation, with the whole crystal turning over at once. Real crystals switch at far lower fields, by moving the walls between domains, if they don't break down first.", "The search went on to far references, which take a large shear, or a shift of over 1.2 Å for some atom or 0.56 Å as a root mean square.", "Of six far references that were found, DFT was given only the two that a learned potential, PET-OMat, chose after relaxing each itself. No value here is the potential's.", "References were sought only in the crystal's primitive cell. An antipolar order that needs a larger cell wasn't tried, and could lie far lower, even below the crystal.", "The tests that give the known error had no compound of Hg.", "The values leave out spin–orbit coupling.", "The remaining notes are on the crystal's structure and ground state.", "The gap in r²SCAN+rVV10 is typically 20 to 30% too narrow, by our tests."], "caution": "Some of these results are doubtful; see the notes after them.", "structure": {"cell": {"a": 9.722, "b": 8.187, "c": 9.668, "beta": 93.86}, "sites": [["K", "4c", 0.2244, 0, 0.737], ["Hg", "2a", 0, 0.324, 0], ["Hg", "2a", 0, 0.8099, 0], ["Hg", "2b", 0, 0.6384, 0.5], ["Ge", "4c", 0.235, 0.4973, 0.7664], ["S", "4c", 0.0411, 0.3506, 0.7548], ["S", "4c", 0.0761, 0.8428, 0.2424], ["S", "4c", 0.2374, 0.6429, 0.5698], ["S", "4c", 0.2503, 0.1453, 0.0466]], "relaxed_in": "r²SCAN+rVV10", "starting_structure": "a measured one from the Crystallography Open Database"}, "values": {"spontaneous_polarisation_μC_per_cm2": 48.4, "switching_barrier_upper_bound_meV_per_atom": 254, "polar_well_depth_upper_bound_meV_per_atom": 57.1, "ideal_switching_field_upper_bound_MV_per_cm": 125, "its_components_along_the_axes_μC_per_cm2": {"b": -48.4}, "quanta_between_branches_μC_per_cm2": {"b": 34.2}, "shifts_along_the_polarisation_Å": {"K": 0.99, "Hg1": 0.38, "Hg2": 0.49, "Hg3": -0.15, "Ge": 1.01, "S1": -0.01, "S2": 0.4, "S3": -0.18, "S4": -0.2}, "reference_band_gap_eV": 1.86, "reference_energy_above_the_crystal_meV_per_atom": 57.1, "reference_structure": {"space_group": "C2/m", "cell": {"a": 10.425, "b": 7.931, "c": 9.764, "beta": 95.21}, "sites": [["K", "4i", 0.3072, 0, 0.7458], ["Hg", "2a", 0, 0, 0], ["Hg", "4h", 0, 0.2499, 0.5], ["Ge", "4i", 0.3062, 0, 0.2601], ["S", "4i", 0.1946, 0, 0.4355], ["S", "4i", 0.224, 0, 0.0414], ["S", "8j", 0.0657, 0.2713, 0.7397]]}}, "ground_state": {"method": "r²SCAN+rVV10", "program": "dft", "energy_above_hull_meV_per_atom": 0, "magnetic_order": "none"}, "notes_on_the_results": {"notes": ["The shifts of the crystal's sites run from the reference to the crystal, and are measured from the mean of the S atoms. The largest shift in any direction is 1.23 Å, of Ge.", "The path has a hump, 41% of the way from the crystal to the reference. It may be far smaller or absent on a better path, and another route could be easier. Without the hump, the barrier would be the reference's own height.", "The path has a gap at every point that was calculated.", "A far one, in space group C222, lies 321 meV per atom above the crystal. It gives no polarisation, since it has no gap, or one under 0.15 eV, in r²SCAN+rVV10 (whose gaps are usually too narrow)."]}, "run_times": {"this_property": ["r²SCAN+rVV10 relaxation, 6 runs (15 atoms): from 9 s (30 k-points, 2 steps) to 51 s (120 k-points, 7 steps) on 16 vCPUs, summing to 2.5 min.", "r²SCAN+rVV10 single point, 3 runs (15 atoms): from 8 s (100 k-points) to 41 s (224 k-points) on 16 vCPUs (Intel Xeon), summing to 67 s.", "r²SCAN+rVV10 single point with band energies, 2 runs (15 atoms, 30 k-points): 9 s (bands at 79 k-points) and 10 s (bands at 20 k-points) on 16 vCPUs (AMD EPYC).", "r²SCAN+rVV10 single point with Berry-phase polarisation, 7 runs (15 atoms, 144 k-points): 9 to 35 s each on 16 vCPUs, summing to 2.4 min.", "The learned potential PET-OMat, screening of polarisation-switching paths (15 atoms, 6 paths): 36 s on 4 vCPUs (AMD EPYC).", "Together these used 1.7 vCPU-hours."]}}